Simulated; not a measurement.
{"fragment": "CH2NH2", "formula": "CH4N", "face": "Co(0001)", "about": "Part of a network of reactions for the thermal atomic layer deposition of Co on itself. The slab was cut from the crystal at rev-vdW-DF2's lattice (a = 2.478, c = 4.003 Å), and is 6.0 Å thick, with its lowest 50% of atoms held. It's a magnet in rev-vdW-DF2, with up to 1.7 μB on an atom, and the learned potentials that proposed its structures take no spin. In rev-vdW-DF2's tests of this slab with Cl, CO and an adatom, a finer k-mesh than the energies' moved an energy of adsorption by up to 0.02 eV (1.2%), a wider cell (where the site was the same) by 0.01 eV (0.7%), and more held layers by 0.02 eV (0.9%), where the percentages are of those energies' mean size. r²SCAN+rVV10 makes the clean slab a stronger magnet than rev-vdW-DF2 does (1.80 μB an atom against 1.67), and can stand apart on it: counted from CH₄ and H₂, it puts a C atom 0.67 eV higher, against at most 0.13 on the pure metals without spin.", "method": "Plane-wave PAW DFT. rev-vdW-DF2 made the structures and vibrations, from starts that learned potentials proposed, and r²SCAN+rVV10, optB88-vdW and RPBE are single points on those structures. optB88-vdW is close kin to rev-vdW-DF2, so their agreement shows little, and RPBE has no dispersion, so it binds large fragments too weakly. A star marks what is adsorbed. Each fragment is alone in its cell on a clean face, where a film that grows is crowded and rough. Energies are electronic, with no zero-point energy unless they say so. The slab is Co64, with its lowest 32 atoms held, in a cell of 0.85 nm² by 22.5 Å, with a dipole correction. Its k-mesh is 2×2 shifted for structures and 3×3 shifted for energies, which are extrapolated from a Gaussian smearing of 0.2 eV. Each energy had a search for lower electronic states. rev-vdW-DF2's also tested for a magnet, and the other methods have spin only where it found one. Free molecules and solids were relaxed in rev-vdW-DF2 too, in cells and meshes of their own, and each method has one cutoff for them and the slab. Atoms count as bonded within 1.22 times the sum of their covalent radii plus 0.1 Å, and hollows of different stacking aren't told apart. Wavenumbers are with the slab held still, so by the reduced mass the stretch of a bond to one of its atoms is too low, by up to about half where that atom is much the lighter.", "search": "The learned potential PET-MAD relaxed 40 starts, which were made by docking it at random sites. It then tried 16 changes to the lowest. Another learned potential relaxed 96 more starts. DFT relaxed 4 of the proposed structures.", "known_errors": ["Against 9 binding energies of H, O and small molecules on Ru, Rh and Ir, derived from measurements, the mean absolute error was 0.33 eV (29% of the mean size) in rev-vdW-DF2, 0.49 (43%) in r²SCAN+rVV10, 0.33 (29%) in optB88-vdW and 0.29 (25%) in RPBE. In rev-vdW-DF2, all of them were too strong. RPBE's error is mostly that of NH₃ and two alkanes, which it binds too weakly or not at all. In rev-vdW-DF2, 7 differences between them of over 0.2 eV (0.61 on average) were 25% off, and 100% had the right sign. So rev-vdW-DF2 missed our pass mark (0.2 eV and 25%, with differences under 50% off and 85% right in sign). Trends between faces are barely tested. No measured case had a halogen, a precursor or a large ligand, or was on Mo or a compound.", "A random 75 early fragments were searched again, about three times as hard and from another seed. In rev-vdW-DF2 that found a state over 0.1 eV lower (3% of a mean formation energy) in 6 of them, by at most 0.8 eV. The larger ones among them had had about 50 to 65 starts on PET-MAD, where later ones have 112."], "formation_energy_eV": {"reaction": "CH4(g) + NH3(g) → CH2NH2* + 1.5 H2(g)", "rev-vdW-DF2": 0.57, "r²SCAN+rVV10": 0.68, "optB88-vdW": 0.63, "RPBE": 1.62, "range": "1.05 eV, 120% of their mean size (0.11 eV without RPBE)", "signs": "agree"}, "in_rev-vdW-DF2": {"bonded": "C to 2 Co; N to 1 Co", "bonds_to_the_slab_Å": {"C1–Co(s)": [2.13, 2.13], "N4–Co(s)": [2.0]}, "own_bonds_Å": {"C1–H2": 1.11, "C1–H3": 1.11, "C1–N4": 1.47, "N4–H5": 1.02, "N4–H6": 1.02}, "bader_charge_e": -0.18, "bader_charges_e": {"C1": -0.02, "H2": 0.04, "H3": 0.04, "N4": -1.01, "H5": 0.38, "H6": 0.38}, "work_function_eV": {"clean": 5.21, "with_it": 4.06}, "d_band_centre_of_the_bonded_atoms_when_clean_eV": -1.39, "moment_of_the_cell_μB": {"clean": 106.89, "with_it": 105.92}, "largest_move_of_a_slab_atom_Å": 0.1, "wavenumbers_cm-1": "123 129 228 291 312 367 564 840 964 980 1066 1239 1311 1554 2811 2863 3344 3436", "poses_and_their_eV_above_it_on_the_structures_mesh": [["C to 2 Co; N to 1 Co", 0.0], ["C to 1 Co; N to 1 Co", 0.11]], "structure_Å": "C1 0.00 0.00 1.74; H2 -0.89 0.52 2.16; H3 0.01 -1.03 2.16; N4 1.24 0.72 2.06; H5 1.94 0.16 2.55; H6 1.10 1.61 2.55; Co(s) 0.19 -1.30 0.06; Co(s) -1.03 0.82 0.06; Co(s) 1.50 0.87 0.09"}, "run_times": ["a search for a fragment's poses with the learned potential PET-MAD (70 atoms): 150 s on 16 vCPUs (Intel Xeon).", "relaxations with a learned potential, and not DFT (70 atoms): 9 s on one shared H100.", "rev-vdW-DF2 relaxation of a slab, 5 runs (64 to 70 atoms): 82 to 498 s each on 16 vCPUs (AMD EPYC, Intel Xeon).", "rev-vdW-DF2 single point on a slab, with a search for lower electronic states, 3 runs (64 to 70 atoms): 138 to 294 s each on 16 vCPUs (AMD EPYC, Intel Xeon).", "r²SCAN+rVV10 single point on a slab, with a search for lower electronic states, 2 runs (64 to 70 atoms): 241 to 284 s each on 16 vCPUs (AMD EPYC).", "optB88-vdW single point on a slab, with a search for lower electronic states, 2 runs (64 to 70 atoms): 192 to 277 s each on 16 vCPUs (AMD EPYC, Intel Xeon).", "RPBE single point on a slab, with a search for lower electronic states, 2 runs (64 to 70 atoms): 122 to 124 s each on 16 vCPUs (AMD EPYC).", "rev-vdW-DF2 force constants of an adsorbate by finite differences in the DFT code (70 atoms): 878 s on 16 vCPUs (AMD EPYC)."]}